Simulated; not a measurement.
{"title": "A matched pair for the selective deposition of Ru: Ru(cymene)(chd), with SiMe₃(NMe₂) as the inhibitor, on Cu(111) and on SiOCH", "precursor": "Ru(cymene)(chd) [(1,3-cyclohexadiene)(p-cymene)ruthenium]", "inhibitor": "SiMe₃(NMe₂) [(dimethylamino)trimethylsilane]", "co-reactant": "H₂ [hydrogen]", "series": ["Selective deposition: each precursor, after SiMe₃(NMe₂) [(dimethylamino)trimethylsilane], on two surfaces. The first is bare Cu(111), and the second is methylated amorphous SiO₂ (a model of SiOCH), with 2.8 Si–CH₃ and 1.4 OH per nm²", "Selective deposition: Ru(cymene)(chd) [(1,3-cyclohexadiene)(p-cymene)ruthenium], after each inhibitor, on two surfaces. The first is bare Cu(111), and the second is methylated amorphous SiO₂ (a model of SiOCH), with 2.8 Si–CH₃ and 1.4 OH per nm²"], "method": "Plane-wave PAW DFT, on periodic slabs. Learned potentials quenched any glass and proposed the poses and paths, and r²SCAN+rVV10 refined the lowest, so it gives the structures, bond lengths and charges. The other functionals' energies are single points on those structures, with hybrids only where the slab has a gap. A lower pose or path may exist, and only a few sorts of first reaction were searched. On a layer those were up to three sorts at what is left of the surface, and one attack on the inhibitor.", "known_errors": "Such calculations failed our test of whether they predict a measured selectivity. A kinetic rule, which we fixed beforehand, turned their energies into a call of growth on one surface, on the other, or with no selectivity. It was right for 22 of 50 published cases (44%), where always saying “no selectivity” is right for 25. Of the 25 selective cases it got 6 and had 3 backwards, and it called 9 of the other 25 selective. Where all the functionals agreed it was right for 19 of 38. On 24 further cases it got 11, as does that same guess. This tests the slabs, the energies and that rule together, and says nothing of any one energy's accuracy. The simpler comparisons of rates that are given here weren't tested themselves, and neither they nor the methods' agreement should be read as a forecast of whether or where a film grows. Each surface is one small, ideal patch, which is taken to stay as it is. A rate is that of the most reactive site that was found, however scarce, so a face with few such sites can seem as reactive as one with many. Steps, grain boundaries, dirt, later reactions, the precursor's decomposition in the gas and the growth of nuclei are left out, so a ratio of first steps' rates isn't a film's selectivity. This method's transition states missed our check against measurements: r²SCAN+rVV10 put 18 of 19, mostly of small molecules on silicon and metals, lower against the gas than experiments do, and was off by 0.38 eV on average (76% of their mean size, or 3.7 decades in a rate at 250 °C), and rev-vdW-DF2 by 0.30 eV (59%). A second check judged r²SCAN+rVV10's mean errors by pass marks that we fixed beforehand. Its measurements are mostly of small molecules, and its desorptions mostly of weakly bound ones, near 200 K. The 55 free-energy barriers to desorption from metals were 22% off, mostly too high, which passes, but is no better than guessing one value for all (rev-vdW-DF2 was 30% off, mostly too low, and misses). Without Au and Ag r²SCAN+rVV10's error is 32%, which would miss. The 31 on bare oxides and graphite were 18% off, which passes (rev-vdW-DF2 was 29% off, and misses). The 20 prefactors of desorption were 1.5 decades off, mostly too high, which only just passes, but is no better than guessing one value for all. The 16 free-energy barriers to a first reaction on metals were 26% off, mostly too low, which misses (rev-vdW-DF2 was 26% off, mostly too low, and misses). The 14 free-energy barriers to a layer's decomposition on metals were 51% off, mostly too high, which misses, and is no better than guessing one value for all (rev-vdW-DF2 was 50% off, and misses). The worst was four times too high, in a perfect layer that left its fragments no free site, and 3 more layers gave no value. The 10 chances that a precursor reacts at a collision were 4.2 decades off, too high in 8, which misses, and is no better than guessing one value for all (rev-vdW-DF2 was 4.0 decades off, too high in 8, and misses). About half of those references are our estimates from the dose that saturates a face, whereas the calculation is for its best site. The 12 chances that H₂ or CH₄ reacts at a collision with a metal were 1.6 decades off, too high in 12, which passes (rev-vdW-DF2 was 1.0 decades off, too high in 10, and passes). The 43 full layers' densities were 27% off, which misses. On metals the outcome was right for 42 of 43 molecules that react on heating, and 18 of 27 that leave whole, which misses. Another 5 of its slowest cases hadn't ended. No rate was checked for a precursor of Mo, Ru or Hf, on a native oxide, or for any precursor on a layer. The SiOCH slab may not be in its lowest form. ", "definitions": "Energies are electronic ones, in eV, with no zero-point term. A binding energy, a top and a reaction energy count from the surface and the molecule apart, and are negative where they lie lower. A reaction's top is its highest saddle, or what stands in for one, and its products may lie higher still. Its barrier is that top above the whole molecule's bound state, as it's given. No barrier was searched between that state and the gas or a path's start, so the desorption barrier is taken as the binding's size. A reaction's values are those of the site where its path was followed, and its product may lie lower at another. A table of the fastest reaction's rates takes each method's own fastest at each temperature. But on a layer each reaction's way in from the gas was followed too, and gives the top where it's the harder step. A layer's loss counts from the intact layer, with any co-reactant apart. It's that of one of the better-held molecules, so a weaker one may go sooner, and the last ones later. A method that has no value for it is given r²SCAN+rVV10's in the fates. Those and the uptakes are a freshly dosed layer's, before any co-reactant. A star marks what is bound to the surface, and ·H a molecule or ligand that has taken up a hydrogen.", "rates": {"about": "Rates are by transition-state theory, from each named method's energies on r²SCAN+rVV10's structures, with a value for each temperature. The spread is the range of the methods' logarithms. rev-vdW-DF2 and optB88-vdW are close kin, so their agreement shows little. Gases are ideal, with their translation, rigid rotation, symmetry number and spin. Calculated vibrations are r²SCAN+rVV10's harmonic ones, of the whole molecule and of the surface's light atoms that it engages. A small imaginary one counts as real, and any under 50 cm⁻¹ is raised to that. Estimated vibrations come from a rule of ours, which turns a gas's rigid motions into soft vibrations and is fitted to calculated ones, so their prefactors are only typical ones. On 919 calculated states, most of them outside that fit, it misses the free energy's thermal part by 12% on average (about 13-fold in a rate at 280 °C), and by far more with bulky ligands, so it's shifted to match a like calculated state where there is one. For a bulky precursor that is bonded or reacting on an insulator's layer, that shift instead comes from fits of ours to how tightly its structure is held, made on about 4,000 calculated states. With each face left out in turn, they miss those states' thermal part by 5% on average (about threefold in a rate at 250 °C). They're less sure in the most crowded states, and at a top that is no saddle. Every site is taken to cover 0.2 nm², to match the calculated one, to ignore its neighbours and to trap each molecule that strikes it while it's empty. Desorption follows from that by detailed balance. “At once” marks a constant over kT/h, about 10¹³ s⁻¹, where this theory fails and no spread is given. A reaction's rate is how fast an unreacted site is converted for good, if that were its only reaction. A product can fall back until its by-product leaves, or until a further step uses it up, which is assumed to take a second. Only the time that a site spends unreacted is counted, so a rate can exceed that step's. A layer's group that leaves as a molecule counts as lost only once it's in the gas. An H atom that splits off an arriving molecule on a metal is assumed not to return. The rate includes the wait for a molecule, so it can't exceed the collisions, and methods that all reach that limit may still differ on the barrier. Tunnelling, other conformers and a weakly bound molecule's free gliding are left out, so the spread isn't the whole error. These are single steps on an ideal face, and not rates of growth.", "celsius": [150, 250, 350], "pressures_Pa": {"precursor": 10, "inhibitor": 100, "co-reactant": 100}}, "surfaces": {"Cu(111)": {"is": "bare Cu(111)", "work_function_eV": {"r²SCAN+rVV10": 4.94}}, "SiOCH": {"is": "methylated amorphous SiO₂ (a model of SiOCH), with 2.8 Si–CH₃ and 1.4 OH per nm²", "note": "This is one patch of 1.5 nm² of one glass, whose sites differ from each other and from other patches'. It has strained small rings, and hollows about 5 Å deep. Its methyls are all on top, where a real low-k film also has them inside, and often pores.", "slab's_band_edges_from_the_vacuum_eV": {"r²SCAN+rVV10": {"highest_filled": -7.73, "lowest_empty": -1.43}, "HSE06-D3(BJ)": {"highest_filled": -8.57, "lowest_empty": -1.24}}}}, "precursor_on_the_clean_surfaces": {"Cu(111)": {"cell": "1.48 nm², 108 atoms before the gas, 3×3 k-points and 510 eV", "doubts": ["Some of these results are doubtful; see the notes after them."], "whole_molecule": {"held_by": "no bond or hydrogen bond, going by distances", "shortest_distances_Å": {"its H to the face's Cu": 1.97}, "bader_charge_of_the_bound_molecule_e": 0.03, "binding_energy_eV": {"r²SCAN+rVV10": -1.25, "rev-vdW-DF2": -0.93, "optB88-vdW": -1.14, "spread": "0.32 eV (26%)"}, "vibrations": "calculated", "desorption": {"log10_prefactor_per_second_at_250_C": 17.8, "log10_rate_constant_per_second": {"r²SCAN+rVV10": [3.5, 6.3, 8.1], "rev-vdW-DF2": [7.3, 9.4, 10.7], "optB88-vdW": [4.9, 7.4, 9.0], "spread": [3.8, 3.1, 2.6]}}}, "fastest_reaction_by_r²SCAN+rVV10_at_250_C": {"equation": "Ru(cymene)(chd) → C₁₆H₂₁Ru* + H*, by C–H scission", "doubts": ["Some of these results are doubtful; see the notes after them."], "sort": "scission of one of its C–H bonds", "lengths_at_its_top_Å": {"C–H, parting": 1.81}, "bader_charge_of_the_gas's_atoms_at_its_end_e": -0.47, "reaction_energy_eV": {"r²SCAN+rVV10": -1.39, "rev-vdW-DF2": -0.81, "optB88-vdW": -0.94, "spread": "0.58 eV (42%)"}, "vibrations": "calculated and estimated", "log10_prefactor_per_second_at_250_C": 13.3, "notes_on_the_results": {"doubts": ["By r²SCAN+rVV10 at 250 °C its H could return within a second, so its rate holds only if that H is carried off.", "Its reaction energy is that of a lower form of the product, to which no way was calculated."]}}, "other_reactions": [{"equation": "Ru(cymene)(chd) → Ru(chd)* + cymene*", "doubts": ["Some of these results are doubtful; see the notes after them."], "r²SCAN+rVV10": {"reaction_energy_eV": -1.54}, "notes_on_the_results": {"doubts": ["At 250 °C its product mostly falls back.", "Its reaction energy is that of a lower form of the product, to which no way was calculated."]}}], "notes_on_the_results": {"doubts": ["The lowest pose, at -1.26 eV in r²SCAN+rVV10, has one of the molecule's own bonds open. It isn't taken as the bound molecule, as a reaction's path opens such a bond on its way. That can be easy, and a molecule that settles in that pose is held more firmly, and may face higher barriers, than is given."]}}, "SiOCH": {"cell": "1.45 nm², 109 atoms before the gas, 1×1 k-points and 540 eV", "doubts": ["Some of these results are doubtful; see the notes after them."], "whole_molecule": {"held_by": "no bond or hydrogen bond, going by distances", "shortest_distances_Å": {"its Ru to the face's H": 2.81}, "bader_charge_of_the_bound_molecule_e": 0.04, "binding_energy_eV": {"r²SCAN+rVV10": -0.93, "rev-vdW-DF2": -0.79, "optB88-vdW": -1.23, "HSE06-D3(BJ)": -1.02, "ωB97M-V": -1.08, "spread": "0.44 eV (47%)"}, "vibrations": "calculated", "desorption": {"log10_prefactor_per_second_at_250_C": 19.1, "log10_rate_constant_per_second": {"r²SCAN+rVV10": [9.4, 11.3, 12.5], "rev-vdW-DF2": [11.0, 12.6, "at once"], "optB88-vdW": [5.9, 8.4, 10.1], "HSE06-D3(BJ)": [8.3, 10.4, 11.8], "ωB97M-V": [7.6, 9.8, 11.3], "spread": [5.1, 4.2, null]}}}, "fastest_reaction_by_r²SCAN+rVV10_at_250_C": {"equation": "O–H* + Ru(cymene)(chd) → O–Ru(cymene)(chd·H)*", "doubts": ["Some of these results are doubtful; see the notes after them."], "sort": "addition of the face's O–H to its chd ligand and its Ru", "lengths_at_its_top_Å": {"O–H, parting": 1.87, "H–C, forming": 1.14, "Ru–O, forming": 2.92}, "bader_charge_of_the_gas's_atoms_at_its_end_e": 0.72, "reaction_energy_eV": {"r²SCAN+rVV10": -0.7, "rev-vdW-DF2": -0.5, "optB88-vdW": -0.96, "HSE06-D3(BJ)": -0.65, "ωB97M-V": -0.8, "spread": "0.46 eV (66%)"}, "vibrations": "calculated", "log10_prefactor_per_second_at_250_C": 12.0, "notes_on_the_results": {"doubts": ["By r²SCAN+rVV10 at 250 °C its product mostly falls back, so its rate rests on the assumed further step, and would be higher if that is quicker."]}}, "other_reactions": [{"equation": "O–H* + Ru(cymene)(chd) → O–Ru(chd)(cymene·H)*", "r²SCAN+rVV10": {"reaction_energy_eV": -0.23}, "notes_on_the_results": {"doubts": ["At 250 °C its product mostly falls back.", "A path with a saddle 0.11 eV lower was passed over, for its poorer product or its other stages."]}}, {"equation": "Ru(cymene)(chd) → Ru(cymene)* + chd", "doubts": ["Some of these results are doubtful; see the notes after them."], "r²SCAN+rVV10": {"reaction_energy_with_the_by_product_in_the_gas_eV": 3.01}, "notes_on_the_results": {"doubts": ["Its saddle is that of one stage of the reaction, and wasn't joined to the reactants and the product, so a higher one may lie on the way."]}}], "notes_on_the_results": {"doubts": ["D3's coefficients for Ru switch near these structures, by a step of about 0.13 eV for each such atom, so HSE06-D3(BJ)'s values are less sure."]}}}, "inhibitor_on_the_clean_surfaces": {"Cu(111)": {"cell": "0.88 nm², 64 atoms before the gas, 4×4 k-points and 510 eV", "whole_molecule": {"held_by": "no bond or hydrogen bond, going by distances", "shortest_distances_Å": {"its N to the face's Cu": 2.36}, "its_most_stretched_bond": "Si–N, by 4%", "bader_charge_of_the_bound_molecule_e": 0.0, "binding_energy_eV": {"r²SCAN+rVV10": -0.93, "rev-vdW-DF2": -0.66, "optB88-vdW": -0.81, "spread": "0.27 eV (29%)"}, "vibrations": "calculated", "desorption": {"log10_prefactor_per_second_at_250_C": 18.0, "log10_rate_constant_per_second": {"r²SCAN+rVV10": [7.8, 9.7, 11.0], "rev-vdW-DF2": [11.0, 12.4, "at once"], "optB88-vdW": [9.2, 10.9, 12.0], "spread": [3.2, 2.7, null]}}}, "fastest_reaction_by_r²SCAN+rVV10_at_250_C": {"equation": "SiMe₃(NMe₂) → C₅H₁₄NSi* + H*, by C–H scission", "doubts": ["Some of these results are doubtful; see the notes after them."], "sort": "scission of one of its C–H bonds", "lengths_at_its_top_Å": {"C–H, parting": 2.1}, "bader_charge_of_the_gas's_atoms_at_its_end_e": -0.26, "reaction_energy_eV": {"r²SCAN+rVV10": -0.37, "rev-vdW-DF2": -0.09, "optB88-vdW": -0.17, "spread": "0.28 eV (76%)"}, "vibrations": "calculated", "log10_prefactor_per_second_at_250_C": 13.2, "notes_on_the_results": {"doubts": ["By r²SCAN+rVV10 at 250 °C its H could return within a second, so its rate holds only if that H is carried off."]}}, "other_reactions": [{"equation": "SiMe₃(NMe₂) → SiMe₃* + NMe₂*", "r²SCAN+rVV10": {"reaction_energy_eV": -0.45}}]}, "SiOCH": {"cell": "1.45 nm², 109 atoms before the gas, 1×1 k-points and 540 eV", "whole_molecule": {"held_by": "1 hydrogen bond between its N and the face's H", "shortest_distances_Å": {"its N to the face's H": 1.68}, "bader_charge_of_the_bound_molecule_e": 0.08, "binding_energy_eV": {"r²SCAN+rVV10": -0.84, "rev-vdW-DF2": -0.79, "optB88-vdW": -0.98, "HSE06-D3(BJ)": -0.88, "ωB97M-V": -0.82, "spread": "0.19 eV (23%)"}, "vibrations": "calculated", "desorption": {"log10_prefactor_per_second_at_250_C": 18.2, "log10_rate_constant_per_second": {"r²SCAN+rVV10": [9.3, 11.0, 12.2], "rev-vdW-DF2": [9.9, 11.5, 12.6], "optB88-vdW": [7.6, 9.7, 11.0], "HSE06-D3(BJ)": [8.8, 10.6, 11.8], "ωB97M-V": [9.5, 11.2, 12.3], "spread": [2.3, 1.8, 1.6]}}}, "fastest_reaction_by_r²SCAN+rVV10_at_250_C": {"equation": "O–H* + SiMe₃(NMe₂) → O–SiMe₃* + HNMe₂", "sort": "exchange of its NMe₂ with the face's O–H", "lengths_at_its_top_Å": {"O–H, parting": 1.65, "H–N, forming": 1.05, "Si–O, forming": 2.31}, "reaction_energy_with_the_by_product_in_the_gas_eV": {"r²SCAN+rVV10": -1.0, "rev-vdW-DF2": -0.93, "optB88-vdW": -1.06, "HSE06-D3(BJ)": -1.07, "ωB97M-V": -1.02, "spread": "0.14 eV (14%)"}, "desorption_barrier_of_the_by_product_eV": {"r²SCAN+rVV10": 0.41, "rev-vdW-DF2": 0.4, "optB88-vdW": 0.57, "HSE06-D3(BJ)": 0.46, "ωB97M-V": 0.45, "spread": "0.17 eV (41%)"}, "vibrations": "calculated", "log10_prefactor_per_second_at_250_C": 11.9}}}, "inhibitor_layers": {"Cu(111)": {"form": "a layer of SiC₅H₁₄N from SiMe₃(NMe₂), held by C–Cu bonds (SiMe₃(NMe₂) → SiC₅H₁₄N* + ½ H₂)", "height_Å": 6.2, "bonds_to_the_face": {"C–Cu": {"for_each_molecule": 1.5, "mean_Å": 2.17}, "N–Cu": {"for_each_molecule": 0.2, "mean_Å": 2.19}}, "share_of_the_face_hidden_from_above": 0.98, "widest_opening_from_above_Å": 0.5, "widest_opening_with_one_missing_Å": 5.2, "energy_of_adding_the_first_eV": {"r²SCAN+rVV10": -0.1, "rev-vdW-DF2": 0.21, "optB88-vdW": 0.15, "spread": "0.31 eV (310%)"}, "notes_on_the_results": {"doubts": ["By r²SCAN+rVV10 this form wouldn't be taken up in 100 s at 100 Pa and then stay for a second, between 100 and 300 °C, so the layer may not form.", "At 200 °C, with the inhibitor at 100 Pa and what it gives off at 0.1 Pa, this layer's free energy is about 2.2 eV a cell above that of the clean face, by r²SCAN+rVV10 and a lone molecule's thermal terms. So it would fill only with more of the inhibitor, or less of that gas."]}}, "SiOCH": {"form": "a layer of SiC₃H₉ from SiMe₃(NMe₂), held by Si–O bonds, in place of some of the face's H (SiMe₃(NMe₂) + H* → SiC₃H₉* + C₂H₇N)", "doubts": ["Some of these results are doubtful; see the notes after them."], "molecules_in_the_cell": 1, "molecules_per_nm2": 0.7, "height_Å": 3.1, "bonds_to_the_face": {"Si–O": {"for_each_molecule": 1.0, "mean_Å": 1.65}}, "share_of_the_face_hidden_from_above": 0.2, "widest_opening_from_above_Å": 10.4, "face's_protons_left_in_the_cell": {"O–H": 1}, "energy_of_adding_the_first_eV": {"r²SCAN+rVV10": -1.0, "rev-vdW-DF2": -0.94, "optB88-vdW": -1.09, "HSE06-D3(BJ)": -1.1, "ωB97M-V": -1.03, "spread": "0.16 eV (16%)"}, "loss_by_H₂": {"equation": "C₃H₉Si* + H₂ → C₃H₁₀Si + H*", "reaction_energy_with_the_by_product_in_the_gas_eV": {"r²SCAN+rVV10": 1.37, "rev-vdW-DF2": 1.31, "optB88-vdW": 1.5, "HSE06-D3(BJ)": 1.38, "ωB97M-V": 1.38, "spread": "0.19 eV (14%)"}, "vibrations": "calculated", "log10_rate_per_molecule_per_second": {"r²SCAN+rVV10": [-27.3, -21.4, -17.4], "rev-vdW-DF2": [-26.5, -20.7, -16.8], "optB88-vdW": [-27.1, -21.2, -17.2], "HSE06-D3(BJ)": [-27.5, -21.5, -17.5], "ωB97M-V": [-28.8, -22.6, -18.4], "spread": [2.3, 1.9, 1.6]}}, "notes_on_the_results": {"doubts": ["The layer that we call full hides 20% of the face, not counting the face's own groups, and has an opening 10.4 Å wide. One more molecule can be added, and only our criterion on its energy stops the layer there."]}}}, "precursor_on_a_full_layer": {"Cu(111)": "It wasn't calculated, since this layer isn't shown to stay at any of these temperatures, by any of the methods.", "SiOCH": {"cell": "1.45 nm², with 121 atoms in the slab and its layer, 1×1 k-points and a cutoff of 540 eV", "not_searched": ["No attack on the inhibitor was searched, since none of the usual sorts suits it and this precursor.", "The clean face's reaction Ru(cymene)(chd) → Ru(cymene)* + chd wasn't searched here."], "whole_molecule": {"held_by": "no bond or hydrogen bond, going by distances", "shortest_distances_Å": {"its H to the face's Si": 2.98}, "height_of_its_Ru_above_the_undisturbed_layer's_highest_heavy_atom_Å": 0.3, "bader_charge_of_the_bound_molecule_e": 0.01, "binding_energy_eV": {"r²SCAN+rVV10": -0.81, "rev-vdW-DF2": -0.73, "optB88-vdW": -1.12, "HSE06-D3(BJ)": -0.9, "ωB97M-V": -0.95, "spread": "0.39 eV (48%)"}, "vibrations": "estimated", "desorption": {"log10_prefactor_per_second_at_250_C": 18.9, "log10_rate_constant_per_second": {"r²SCAN+rVV10": [10.6, 12.2, "at once"], "rev-vdW-DF2": [11.5, 13.0, "at once"], "optB88-vdW": [6.9, 9.3, 10.8], "HSE06-D3(BJ)": [9.6, 11.4, 12.6], "ωB97M-V": [9.0, 10.9, 12.2], "spread": [4.6, 3.7, null]}}}, "other_reactions": [{"equation": "O–H* + Ru(cymene)(chd) → O–Ru(chd)(cymene·H)*", "doubts": ["Some of these results are doubtful; see the notes after them."], "r²SCAN+rVV10": {"reaction_energy_eV": 0.51}, "notes_on_the_results": {"doubts": ["At 250 °C its product mostly falls back.", "Its saddle wasn't followed down to the reactants and the products."]}}]}}, "precursor_on_a_layer_with_one_molecule_missing": {"Cu(111)": "It wasn't calculated, since this layer isn't shown to stay at any of these temperatures, by any of the methods.", "SiOCH": "The cell holds one molecule, so this is the clean surface."}, "comparison": {"about": "These are calculated steps on ideal slabs, and no forecast of whether or where a film grows, even where the methods agree. A rule that we built on such steps called 22 of 50 published cases of selective deposition rightly (44%), where always saying “no selectivity” gets 25. What follows comes from the same states as the rates above. The precursor's uptake is how often an empty site gains it for at least a second. Where the bound molecule stays that long, every collision is assumed to count, less any that a calculated saddle before that state turns back. Otherwise it's the collisions times the chance of its likeliest reaction that leaves its central atom there. It has a range where a product can fall back or carry that atom off, or where the whole molecule, if it ignored its neighbours, would fill most sites but leaves within a second, as the further step that uses that state up takes a second or no time. Where r²SCAN+rVV10 has a by-product leave within that second, its calculated exit is the further step, and gives no range. By our own criterion the inhibitor stays where a lone molecule takes the layer's form within 100 s at 100 Pa, and then can't return to the gas within a second. A form that loses an H to a metal, or an acidic one to a bare metallic nitride's N or a metal's adsorbed O (whose hop to the metal is assumed), stays instead unless it's over 0.2 eV uphill in free energy, with that H adsorbed or gone as H₂ at 0.1 Pa, and always where we lack the H's energy. The layer is then taken to be complete, unless heat removes one of its molecules, or takes one over the top of a scission on a metal (other than a β hydrogen's), within a second, which may only thin it, and the precursor then has no rate. Nor has it where a form that wouldn't last crosses such a top, or loses one of two fragments other than H, sooner than it returns to the gas. Otherwise, where no form stays the surface is taken to be clean, though a few molecules may still break there, and where only another form does, whose layer wasn't calculated, the precursor has no rate. A layer is full by our own cut-off on what a further molecule gains, and a missing molecule's site is as it was before the inhibitor came. Further bonds, cross-links and reactions of a molecule's leftover ligands are left out, and only a few sorts of loss were searched. A form that has given off a by-product is assumed not to return, though on a hydroxylated oxide it might, by taking a neighbouring OH's proton.", "the_inhibitor's_fate": {"Cu(111)": {"r²SCAN+rVV10": ["doesn't stay", "doesn't stay", "doesn't stay"], "rev-vdW-DF2": ["doesn't stay", "doesn't stay", "doesn't stay"], "optB88-vdW": ["doesn't stay", "doesn't stay", "doesn't stay"]}, "SiOCH": {"note": "These leave out its decomposition, which has no calculated rate.", "r²SCAN+rVV10": ["stays", "stays", "stays"], "rev-vdW-DF2": ["stays", "stays", "stays"], "optB88-vdW": ["stays", "stays", "stays"], "HSE06-D3(BJ)": ["stays", "stays", "stays"], "ωB97M-V": ["stays", "stays", "stays"]}}, "log10_of_the_precursor's_uptake_on_Cu(111)_over_that_on_SiOCH": {"without the inhibitor": {"r²SCAN+rVV10": ["8.3 to 13.7", "7.3 to 14.1", "6.6 to 14.4"], "rev-vdW-DF2": ["4.8 to 12.2", "2.9 to 12.7", "2.8 to 13.1"], "optB88-vdW": ["4.2 to 9.9", "2.0 to 11.1", "1.0 to 11.8"], "spread": [4.1, 5.3, 5.6]}}, "at_250_C": {"the inhibitor": "By r²SCAN+rVV10, on Cu(111) the inhibitor doesn't stay, and on SiOCH it stays. On SiOCH one more molecule would still lower the free energy, by about 0.4 eV, so a real layer may be denser, and may block better. On SiOCH the layer that we call full hides only 20% of the face, not counting any groups of the face's own. On SiOCH no rate is given for the layer's loss by heat.", "without the inhibitor": "By r²SCAN+rVV10, on Cu(111) the precursor is taken up by reacting (Ru(cymene)(chd) → C₁₆H₂₁Ru* + H*, by C–H scission), at about 10^3 s⁻¹. On Cu(111) that holds only if the H that it loses doesn't return. On SiOCH the precursor is taken up by reacting (O–H* + Ru(cymene)(chd) → O–Ru(cymene)(chd·H)*), at under 10^-10 s⁻¹, or at about 10^-4 s⁻¹ if that product, which can fall back, is used up at once. On SiOCH that reaction may have an easier way than the one that is given, so the rate may be too low. Its calculated uptake is at least tenfold faster on Cu(111) by all 3 methods."}}, "run_times": {"about": "Measured hours of all the calculations that this pair draws on, most of which other records share. A card is a GPU.", "programs": ["dft", "dft", "PET-MAD-S 1.6.0", "simple-dftd3 1.7"], "r²SCAN+rVV10": {"core_hours": 4396.83, "card_hours": 0.58}, "rev-vdW-DF2": {"core_hours": 152.32}, "optB88-vdW": {"core_hours": 143.87}, "HSE06-D3(BJ)": {"core_hours": 0.36, "card_hours": 0.16}, "ωB97M-V": {"core_hours": 0.96, "card_hours": 0.33}, "searches, and other runs": {"core_hours": 620.39, "card_hours": 0.24}}}